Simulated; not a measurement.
{"formula": "LaRh2Sn", "space_group": "Pmmn", "property": "optical response and colour of a metal", "method": {"name": "r²SCAN", "program": "dft", "known_error": "In our tests on 21 metals, its reflectance near 633 nm missed the measured one by 4 percentage points in the median, but by 19 to 28 in copper, TiN and AuAl₂, and in an earlier test by 38 in VN."}, "notes": ["The spectrum is that of independent particles, without local fields or spin–orbit coupling. The free electrons' damping isn't calculated, but taken as 0.1 eV. The transitions between bands are smeared by 0.1 eV, and their lifetimes, which would smooth peaks and dips, are left out.", "A reflectance is a flat surface's at normal incidence, and the colour is that of its mirror reflection in daylight. They and ε are means over polarisations. The film is free-standing and has that mean ε, and the sunlight is AM1.5G. The sphere is far smaller than the wavelength, and a value for a range is a mean over photon energy.", "r²SCAN misplaces the f levels of La, so the transitions from or to them are unreliable.", "The lowest plasmon is taken as the first energy at which ε₁ rises through zero with an ε₂ under 2, or under 5 if that zero is sharp. The strongest peak of energy loss can lie far higher. Over 8 eV ε₁ often grazes zero, so the plasmon can be many eV wide, and another zero could have counted. Its energy hasn't been tested against measurement."], "structure": {"origin_choice": 2, "cell": {"a": 4.534, "b": 6.851, "c": 5.578}, "sites": [["La", "2a", 0.25, 0.25, 0.1769], ["Rh", "4e", 0.25, 0.0461, 0.6502], ["Sn", "2b", 0.25, 0.75, 0.3259]], "relaxed_in": "r²SCAN", "starting_structure": "a calculated one from the Alexandria database"}, "values": {"unscreened_plasma_energy_of_free_electrons_eV": 3.42, "least_unscreened_plasma_energy_over_polarisations_eV": 1.38, "polarisation_of_plasmon_and_onset": "along a", "lowest_plasmon_eV": 11.68, "interband_onset_eV": null, "reflectance_percent": {"450 nm": 49, "550 nm": 51, "633 nm": 56, "650 nm": 57}, "permittivity_at_633_nm": {"ε1": -2.3, "ε2": 19}, "interband_ε2": {"0.5 eV": 35, "0.75 eV": 40, "1 eV": 43, "1.25 eV": 33, "1.5 eV": 24, "2 eV": 18, "3 eV": 13, "5 eV": 7.4}, "plasmonic_quality_−ε1/ε2_at_633_nm": 0.12, "colour_CIELAB": {"L*": 77, "a*": 2, "b*": 2, "C*": 3}, "sunlight_absorbed_by_an_opaque_piece_percent": 42, "daylight_through_a_10_nm_film_percent": 26, "width_of_hyperbolic_range_eV": 0.05, "absorption_of_a_small_sphere_in_water_um2_per_um3": {"400 to 700 nm": 17, "700 to 1350 nm": 4.6}, "mean_interband_ε2_from_800_to_2500_nm": 35}, "ground_state": {"method": "r²SCAN", "program": "dft", "energy_above_hull_meV_per_atom": 50, "magnetic_order": "none"}, "notes_on_the_results": {"notes": ["The free electrons' plasma energy is 3.42 eV (4.7 along a, 3.3 along b and 1.4 along c). The plasmon is given for light polarised along a, where the crystal conducts best. With the transitions between bands, the lowest plasmon lies at 11.68 eV, where that polarisation's ε₁ rises through zero and ε₂, with the free electrons' part, is 1.4.", "Up to 8 eV, the mean ε₂ of the transitions between bands has a local peak of 43 at 0.9 eV. For light polarised along a, the ε₂ of the transitions between bands is already over 1 at 0.3 eV, the lowest energy that is looked at, so no onset is given. A clear window, in which it stays under 1 just above the plasmon, is looked for only where the plasmon lies under 5 eV.", "At 633 nm, by axis, ε is −5.9 + 16i along a, −3.6 + 18i along b and 2.7 + 24i along c. Depending on the polarisation, it reflects 58% along a, 56% along b and 55% along c, a contrast of 4 points by the unrounded values.", "The absorption of a small sphere of it in water has no strong, clear peak between 0.5 and 5 eV, but rises to 64 μm² per μm³ by 5 eV. The sphere's plasmon needs ε₁ near −3.5 and a small ε₂.", "From 0.3 eV, the lowest energy that is looked at, to 0.35 eV the crystal is hyperbolic: ε₁ is negative for one polarisation and positive for another, and in both larger in size than ε₂. The loss matters least at 0.30 eV, where ε is −158 + 121i along a, −63 + 88i along b and 25 + 16i along c. Its upper end is set by the negative ε₁, and just beyond it ε is −100 + 101i along a.", "The remaining notes are on the crystal's structure and ground state.", "Another structure of this formula, one from Alexandria in space group P6_3/mmc, lies 11 meV per atom below the crystal."]}, "run_times": {"this_property": ["r²SCAN single point with independent-particle optics (8 atoms, 350 k-points, 175-point k-mesh for the optics, 154 bands, k·p interpolation between the k-points): 79 s on 4 vCPUs (AMD EPYC)."]}}